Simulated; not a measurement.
{"material": "Pt(001) on ZrO₂(−111) (baddeleyite structure)", "family": "metal films on oxides and halides", "design": {"metal": "Pt(001)", "substrate": "ZrO2(-111)"}, "interface": "Pt(001) on ZrO₂(−111) (baddeleyite structure)", "metal_structure": "fcc", "model": "A clean film on a clean face, at 0 K. It is strained to a common cell with at least six of its atoms to a layer, and never to a smaller one or a multiple of that, even where the two lattices match, so it usually meets the face at many different sites. The work of adhesion is the work to part them, or twice the metal's surface energy if that is less. The contact angle follows from it by the Young–Dupré equation.", "method": "r²SCAN+rVV10 with PAW at 450 eV, in the DFT code. The learned potential PET-MAD searched for the face's reconstruction and the film's placing, and DFT relaxed the lowest that it found, with the ceramic's lower half held and the film's outer layers rigid. There is no dipole correction. Each material's crystal and surface energy, and an insulator's band edges, were calculated once beforehand, and aren't among this design's timed runs.", "check_against_measurements": {"summary": "The work of adhesion was compared with published wetting, mostly read at second hand (Harding 1970, Ogino 1973, Li 1992, Gladkikh 2015, and others). Nearly all is of liquid drops, whose works were divided by 0.78, the median ratio of the liquids' measured tensions to the calculated surface energies. On 46 pairs, changes were 0.73 J/m² off, against 0.84 for predicting none, but changes of substrate alone were no better than predicting none, and Fe, Co and Ni on silica came out about 1 J/m² too low. So the least change is supported only for a change of metal. A single contact angle, fitted to all pairs, does better, at 0.60. Pairs that reacted in the laboratory were left out, though some are allowed here, such as Ti on MgO. The angle was not scored, and the height and the barrier are unchecked. Three pairs that were found later, on Y₂O₃ and BaTiO₃, were missed by 0.4 to 0.6 J/m², and leave those figures nearly as they are. Only 16 of the listed crystals were compared, so the rest are unchecked, as are films of Sb, Bi and compounds.", "properties": {"work of adhesion": {"bar": "missed, with an error in a change of 0.73 J/m² where at most 0.45 was allowed, and 73% of signs right where 80% were needed", "least_change_taken_as_resolved": "0.8 J/m²"}}, "failed": {"a work of adhesion's change between two substrates": "an error in a change of 0.68 J/m², against a bar of 0.45 and 0.60 for predicting no change"}}, "work_of_adhesion_J_per_m2": 1.39, "work_to_part_J_per_m2": 1.39, "work_to_part_before_sides_relax_J_per_m2": 1.94, "work_to_part_by_PET_MAD_J_per_m2": 0.77, "given_back_as_sides_relax_J_per_m2": {"film": 0.1, "ceramic": 0.45}, "contact_angle_degrees": 116, "metal_surface_energy_J_per_m2": 2.5, "ceramic_surface_energy_mean_of_both_faces_J_per_m2": 1.38, "first_layer_above_highest_ceramic_atom_angstrom": 1.57, "first_layer_to_nearest_ceramic_atom": {"Pt–O": {"least_angstrom": 2.03, "mean_angstrom": 2.57, "film_atoms": 18, "film_atoms_near_the_least": 10, "near_means_within_angstrom": 0.35}, "Pt–Zr": {"least_angstrom": 2.81, "mean_angstrom": 3.11, "film_atoms": 18, "film_atoms_near_the_least": 11, "near_means_within_angstrom": 0.35}}, "in_the_top_angstrom_of_a_cell_of_the_bare_face": "4 O and 1 Zr", "area_angstrom2": 133.0, "film_principal_strains": [0.0129, -0.053], "angle_as_laid_between_film_shortest_in_plane_bond_and_face_shortest_repeat_degrees": 15.4, "k_mesh": [4, 2, 1], "electron_barrier_with_HSE06_edges_eV": 2.29, "ceramic_HSE06_gap_on_its_mesh_eV": 5.23, "barrier_range_over_the_middle_atoms_eV": 0.77, "barrier_definition": "The bulk's HSE06 conduction edge, lined up on the electrostatic potential at the slab's middle atoms, less the slab's r²SCAN+rVV10 Fermi level. The range is the span of those atoms' line-ups. That span is between single sites of a thin, relaxed slab, and isn't the mean's error. In 173 test designs the innermost atoms alone moved the mean by at most about 0.25 eV.", "bulk_HSE06_and_r2SCAN_edges_seconds_on_16_CPUs": 103, "crystals": ["ZrO₂ is indexed in P21/c, with a = 5.131 Å, b = 5.232 Å, c = 5.290 Å, β = 99.2°, as DFT relaxed it."], "structure_relaxed_by_PET_MAD": {"cell_angstrom": [[-3.5, 6.566, 0.0], [-16.764, -6.566, 0.0], [0.0, 0.0, 27.515]], "elements": ["O", "O", "O", "O", "O", "O", "O", "O", "O", "Zr", "Zr", "Zr", "O", "O", "O", "Zr", "Zr", "Zr", "Zr", "Zr", "Zr", "O", "O", "O", "Zr", "Zr", "Zr", "O", "O", "O", "O", "O", "O", "O", "O", "O", "O", "O", "O", "O", "O", "O", "O", "O", "O", "Zr", "Zr", "Zr", "O", "O", "O", "Zr", "Zr", "Zr", "Zr", "Zr", "Zr", "O", "O", "O", "Zr", "Zr", "Zr", "O", "O", "O", "O", "O", "O", "O", "O", "O", "O", "O", "O", "O", "O", "O", "O", "O", "O", "Zr", "Zr", "Zr", "O", "O", "O", "Zr", "Zr", "Zr", "Zr", "Zr", "Zr", "O", "O", "O", "Zr", "Zr", "Zr", "O", "O", "O", "O", "O", "O", "O", "O", "O", "Pt", "Pt", "Pt", "Pt", "Pt", "Pt", "Pt", "Pt", "Pt", "Pt", "Pt", "Pt", "Pt", "Pt", "Pt", "Pt", "Pt", "Pt", "Pt", "Pt", "Pt", "Pt", "Pt", "Pt", "Pt", "Pt", "Pt", "Pt", "Pt", "Pt", "Pt", "Pt", "Pt", "Pt", "Pt", "Pt", "Pt", "Pt", "Pt", "Pt", "Pt", "Pt", "Pt", "Pt", "Pt", "Pt", "Pt", "Pt", "Pt", "Pt", "Pt", "Pt", "Pt", "Pt", "Pt", "Pt", "Pt", "Pt", "Pt", "Pt", "Pt", "Pt", "Pt", "Pt", "Pt", "Pt", "Pt", "Pt", "Pt", "Pt", "Pt", "Pt"], "positions_angstrom": [[-11.781, 1.572, 5.5], [-5.027, 1.572, 5.5], [-15.036, -4.994, 5.5], [-8.807, 2.448, 5.938], [-2.052, 2.448, 5.938], [-12.062, -4.118, 5.938], [-6.785, -0.765, 6.017], [-3.531, 5.801, 6.017], [-13.54, -0.765, 6.017], [-6.798, 1.498, 6.373], [-16.807, -5.068, 6.373], [-13.553, 1.498, 6.373], [-6.641, 3.634, 6.358], [-16.65, -2.932, 6.358], [-9.896, -2.932, 6.358], [-8.654, 4.407, 6.643], [-18.663, -2.158, 6.643], [-11.909, -2.158, 6.643], [-5.319, 5.115, 6.913], [-15.328, -1.451, 6.913], [-8.573, -1.451, 6.913], [-3.784, -0.566, 6.698], [-17.293, -0.566, 6.698], [-10.539, -0.566, 6.698], [-10.41, 1.501, 6.938], [-3.656, 1.501, 6.938], [-13.665, -5.064, 6.938], [-10.614, 3.671, 7.44], [-3.859, 3.671, 7.44], [-13.868, -2.895, 7.44], [-8.41, 0.525, 7.634], [-1.655, 0.525, 7.634], [-15.164, 0.525, 7.634], [-12.379, 1.45, 7.989], [-5.624, 1.45, 7.989], [-15.634, -5.116, 7.989], [-8.408, 4.09, 8.623], [-18.417, -2.476, 8.623], [-11.662, -2.476, 8.623], [-5.605, 4.805, 9.0], [-15.614, -1.76, 9.0], [-8.859, -1.76, 9.0], [-10.139, 1.708, 9.226], [-3.384, 1.708, 9.226], [-13.394, -4.858, 9.226], [-6.884, -2.649, 9.546], [-3.63, 3.917, 9.546], [-13.639, -2.649, 9.546], [-6.666, -0.604, 9.634], [-3.412, 5.962, 9.634], [-13.421, -0.604, 9.634], [-8.634, 0.29, 9.808], [-1.88, 0.29, 9.808], [-15.389, 0.29, 9.808], [-12.12, 0.954, 9.969], [-5.365, 0.954, 9.969], [-15.375, -5.611, 9.969], [-7.321, 1.86, 10.134], [-17.352, -4.722, 10.141], [-14.071, 1.849, 10.132], [-7.124, 3.888, 10.263], [-17.131, -2.688, 10.244], [-10.378, -2.692, 10.248], [-3.857, -0.46, 10.571], [-17.349, -0.47, 10.552], [-10.609, -0.473, 10.562], [-11.89, 2.979, 10.813], [-5.143, 3.014, 10.835], [-15.146, -3.579, 10.768], [-9.061, 3.759, 11.147], [-2.328, 3.768, 11.148], [-12.307, -2.841, 11.136], [-1.667, -0.247, 11.844], [-15.16, -0.09, 11.843], [-8.421, -0.136, 11.802], [-12.348, 0.679, 12.193], [-5.623, 0.713, 12.167], [-15.584, -5.82, 12.135], [-6.897, 4.144, 12.424], [-16.849, -2.427, 12.351], [-10.141, -2.47, 12.388], [-3.646, -0.191, 12.714], [-17.144, -0.24, 12.696], [-10.386, -0.23, 12.711], [-10.208, 1.812, 12.958], [-3.469, 1.844, 12.847], [-13.454, -4.778, 13.009], [-12.154, 2.696, 12.987], [-5.437, 2.707, 13.009], [-15.427, -3.861, 12.97], [-8.882, 3.402, 13.184], [-2.055, 3.35, 13.156], [-12.116, -3.217, 13.16], [-7.347, -2.314, 13.2], [-4.152, 4.22, 13.643], [-14.058, -2.327, 13.15], [-3.83, 6.368, 13.412], [-13.887, -0.296, 13.422], [-7.141, -0.26, 13.391], [-7.348, 1.939, 13.687], [-17.366, -4.65, 13.465], [-14.057, 1.911, 13.748], [-5.194, -1.144, 13.835], [-18.733, -1.194, 13.569], [-11.909, -1.202, 13.854], [-2.357, -0.242, 14.395], [-15.851, -0.532, 14.367], [-9.053, -0.394, 14.244], [-10.966, 9.156, 15.699], [-9.085, 5.841, 15.881], [-10.063, 3.256, 16.014], [-11.751, 6.547, 16.064], [-12.639, 3.934, 16.023], [-13.548, 1.433, 15.754], [-14.443, 7.338, 16.094], [-15.22, 4.718, 15.847], [-16.255, 2.257, 16.045], [-17.208, -0.259, 15.998], [-17.989, 5.393, 16.045], [-18.86, 2.846, 15.938], [-19.836, 0.376, 16.037], [-20.555, -2.353, 15.771], [-21.412, 3.644, 16.014], [-22.515, 1.194, 15.977], [-6.417, 5.029, 15.988], [-8.377, 8.379, 15.857], [-5.666, 3.413, 17.989], [-7.429, 6.738, 18.029], [-8.22, 4.133, 17.892], [-10.052, 7.418, 17.914], [-10.899, 4.892, 18.048], [-11.87, 2.364, 18.049], [-12.667, 8.201, 18.045], [-13.605, 5.642, 18.044], [-14.512, 3.14, 17.947], [-15.362, 0.567, 18.024], [-16.274, 6.419, 17.933], [-17.126, 3.858, 18.022], [-18.01, 1.261, 18.039], [-18.907, -1.298, 17.968], [-19.765, 4.548, 18.036], [-20.684, 1.993, 18.036], [-21.538, -0.59, 18.008], [-23.326, 2.74, 17.958], [-10.943, 9.104, 20.052], [-9.193, 5.821, 20.052], [-10.084, 3.268, 20.052], [-11.834, 6.551, 20.052], [-12.724, 3.998, 20.052], [-13.614, 1.444, 20.052], [-14.474, 7.28, 20.052], [-15.364, 4.727, 20.052], [-16.255, 2.174, 20.052], [-17.145, -0.38, 20.052], [-18.005, 5.456, 20.052], [-18.895, 2.903, 20.052], [-19.786, 0.35, 20.052], [-20.676, -2.204, 20.052], [-21.536, 3.633, 20.052], [-22.426, 1.079, 20.052], [-6.553, 5.092, 20.052], [-8.303, 8.375, 20.052], [-5.678, 3.45, 22.015], [-7.428, 6.733, 22.015], [-8.318, 4.18, 22.015], [-10.068, 7.463, 22.015], [-10.959, 4.909, 22.015], [-11.849, 2.356, 22.015], [-12.708, 8.192, 22.015], [-13.599, 5.639, 22.015], [-14.489, 3.086, 22.015], [-15.38, 0.532, 22.015], [-16.239, 6.368, 22.015], [-17.13, 3.815, 22.015], [-18.02, 1.262, 22.015], [-18.911, -1.292, 22.015], [-19.77, 4.545, 22.015], [-20.661, 1.991, 22.015], [-21.551, -0.562, 22.015], [-23.301, 2.721, 22.015]]}, "structure_relaxed_by_DFT": {"cell_angstrom": [[-3.5, 6.566, 0.0], [-16.764, -6.566, 0.0], [0.0, 0.0, 27.515]], "elements": ["O", "O", "O", "O", "O", "O", "O", "O", "O", "Zr", "Zr", "Zr", "O", "O", "O", "Zr", "Zr", "Zr", "Zr", "Zr", "Zr", "O", "O", "O", "Zr", "Zr", "Zr", "O", "O", "O", "O", "O", "O", "O", "O", "O", "O", "O", "O", "O", "O", "O", "O", "O", "O", "Zr", "Zr", "Zr", "O", "O", "O", "Zr", "Zr", "Zr", "Zr", "Zr", "Zr", "O", "O", "O", "Zr", "Zr", "Zr", "O", "O", "O", "O", "O", "O", "O", "O", "O", "O", "O", "O", "O", "O", "O", "O", "O", "O", "Zr", "Zr", "Zr", "O", "O", "O", "Zr", "Zr", "Zr", "Zr", "Zr", "Zr", "O", "O", "O", "Zr", "Zr", "Zr", "O", "O", "O", "O", "O", "O", "O", "O", "O", "Pt", "Pt", "Pt", "Pt", "Pt", "Pt", "Pt", "Pt", "Pt", "Pt", "Pt", "Pt", "Pt", "Pt", "Pt", "Pt", "Pt", "Pt", "Pt", "Pt", "Pt", "Pt", "Pt", "Pt", "Pt", "Pt", "Pt", "Pt", "Pt", "Pt", "Pt", "Pt", "Pt", "Pt", "Pt", "Pt", "Pt", "Pt", "Pt", "Pt", "Pt", "Pt", "Pt", "Pt", "Pt", "Pt", "Pt", "Pt", "Pt", "Pt", "Pt", "Pt", "Pt", "Pt", "Pt", "Pt", "Pt", "Pt", "Pt", "Pt", "Pt", "Pt", "Pt", "Pt", "Pt", "Pt", "Pt", "Pt", "Pt", "Pt", "Pt", "Pt"], "positions_angstrom": [[-11.781, 1.572, 5.5], [-5.027, 1.572, 5.5], [-15.036, -4.994, 5.5], [-8.807, 2.448, 5.938], [-2.052, 2.448, 5.938], [-12.062, -4.118, 5.938], [-6.785, -0.765, 6.017], [-3.531, 5.801, 6.017], [-13.54, -0.765, 6.017], [-6.798, 1.498, 6.373], [-16.807, -5.068, 6.373], [-13.553, 1.498, 6.373], [-6.641, 3.634, 6.358], [-16.65, -2.932, 6.358], [-9.896, -2.932, 6.358], [-8.654, 4.407, 6.643], [-18.663, -2.158, 6.643], [-11.909, -2.158, 6.643], [-5.319, 5.115, 6.913], [-15.328, -1.451, 6.913], [-8.573, -1.451, 6.913], [-3.784, -0.566, 6.698], [-17.293, -0.566, 6.698], [-10.539, -0.566, 6.698], [-10.41, 1.501, 6.938], [-3.656, 1.501, 6.938], [-13.665, -5.064, 6.938], [-10.614, 3.671, 7.44], [-3.859, 3.671, 7.44], [-13.868, -2.895, 7.44], [-8.41, 0.525, 7.634], [-1.655, 0.525, 7.634], [-15.164, 0.525, 7.634], [-12.379, 1.45, 7.989], [-5.624, 1.45, 7.989], [-15.634, -5.116, 7.989], [-8.408, 4.09, 8.623], [-18.417, -2.476, 8.623], [-11.662, -2.476, 8.623], [-5.605, 4.805, 9.0], [-15.614, -1.76, 9.0], [-8.859, -1.76, 9.0], [-10.139, 1.708, 9.226], [-3.384, 1.708, 9.226], [-13.394, -4.858, 9.226], [-6.884, -2.649, 9.546], [-3.63, 3.917, 9.546], [-13.639, -2.649, 9.546], [-6.666, -0.604, 9.634], [-3.412, 5.962, 9.634], [-13.421, -0.604, 9.634], [-8.634, 0.29, 9.808], [-1.88, 0.29, 9.808], [-15.389, 0.29, 9.808], [-12.12, 0.954, 9.969], [-5.365, 0.954, 9.969], [-15.375, -5.611, 9.969], [-7.329, 1.86, 10.132], [-17.356, -4.722, 10.137], [-14.074, 1.852, 10.124], [-7.122, 3.886, 10.258], [-17.132, -2.688, 10.246], [-10.38, -2.692, 10.242], [-3.864, -0.465, 10.563], [-17.352, -0.474, 10.545], [-10.615, -0.476, 10.551], [-11.891, 2.984, 10.805], [-5.147, 3.01, 10.82], [-15.148, -3.575, 10.755], [-9.066, 3.761, 11.145], [-2.333, 3.766, 11.14], [-12.308, -2.838, 11.13], [-1.665, -0.277, 11.821], [-15.164, -0.092, 11.82], [-8.424, -0.146, 11.784], [-12.352, 0.684, 12.175], [-5.628, 0.702, 12.157], [-15.564, -5.818, 12.127], [-6.896, 4.127, 12.416], [-16.848, -2.422, 12.346], [-10.143, -2.47, 12.382], [-3.645, -0.203, 12.704], [-17.141, -0.243, 12.694], [-10.389, -0.234, 12.699], [-10.207, 1.806, 12.936], [-3.46, 1.832, 12.8], [-13.443, -4.773, 13.003], [-12.158, 2.701, 12.969], [-5.428, 2.698, 12.996], [-15.426, -3.858, 12.969], [-8.877, 3.384, 13.164], [-2.051, 3.339, 13.142], [-12.118, -3.215, 13.144], [-7.351, -2.322, 13.191], [-4.154, 4.201, 13.618], [-14.06, -2.318, 13.122], [-3.823, 6.365, 13.386], [-13.887, -0.291, 13.39], [-7.142, -0.268, 13.36], [-7.344, 1.926, 13.684], [-17.378, -4.669, 13.395], [-14.056, 1.912, 13.722], [-5.195, -1.16, 13.815], [-18.736, -1.203, 13.548], [-11.919, -1.19, 13.832], [-2.346, -0.236, 14.354], [-15.826, -0.524, 14.331], [-9.05, -0.401, 14.206], [-10.935, 9.17, 15.712], [-9.119, 5.858, 15.869], [-10.05, 3.25, 15.987], [-11.766, 6.566, 16.037], [-12.637, 3.929, 15.998], [-13.537, 1.419, 15.748], [-14.442, 7.335, 16.07], [-15.232, 4.686, 15.833], [-16.285, 2.229, 16.027], [-17.235, -0.287, 15.946], [-17.984, 5.384, 16.018], [-18.885, 2.862, 15.853], [-19.819, 0.386, 16.02], [-20.57, -2.285, 15.782], [-21.435, 3.655, 16.003], [-22.462, 1.205, 15.931], [-6.444, 5.05, 15.956], [-8.331, 8.393, 15.837], [-5.663, 3.422, 17.945], [-7.423, 6.74, 17.976], [-8.232, 4.157, 17.873], [-10.042, 7.44, 17.898], [-10.893, 4.9, 18.002], [-11.873, 2.356, 18.008], [-12.66, 8.208, 18.015], [-13.603, 5.63, 17.992], [-14.505, 3.116, 17.912], [-15.364, 0.555, 17.972], [-16.263, 6.403, 17.899], [-17.121, 3.85, 17.985], [-18.016, 1.264, 17.998], [-18.908, -1.303, 17.945], [-19.763, 4.546, 17.978], [-20.675, 1.993, 18.002], [-21.535, -0.59, 17.955], [-23.32, 2.725, 17.934], [-10.945, 9.099, 19.978], [-9.196, 5.816, 19.978], [-10.086, 3.263, 19.978], [-11.836, 6.546, 19.978], [-12.726, 3.992, 19.978], [-13.617, 1.439, 19.978], [-14.476, 7.275, 19.978], [-15.367, 4.722, 19.978], [-16.257, 2.169, 19.978], [-17.148, -0.385, 19.978], [-18.007, 5.451, 19.978], [-18.898, 2.898, 19.978], [-19.788, 0.345, 19.978], [-20.678, -2.209, 19.978], [-21.538, 3.628, 19.978], [-22.428, 1.074, 19.978], [-6.555, 5.087, 19.978], [-8.305, 8.37, 19.978], [-5.68, 3.445, 21.941], [-7.43, 6.728, 21.941], [-8.32, 4.175, 21.941], [-10.07, 7.458, 21.941], [-10.961, 4.904, 21.941], [-11.851, 2.351, 21.941], [-12.711, 8.187, 21.941], [-13.601, 5.634, 21.941], [-14.492, 3.08, 21.941], [-15.382, 0.527, 21.941], [-16.242, 6.363, 21.941], [-17.132, 3.81, 21.941], [-18.023, 1.257, 21.941], [-18.913, -1.297, 21.941], [-19.772, 4.54, 21.941], [-20.663, 1.986, 21.941], [-21.554, -0.567, 21.941], [-23.303, 2.716, 21.941]]}, "run_times": ["search of a film's placings with PET-MAD (180 atoms): 216 s on 16 vCPUs (AMD EPYC).", "r²SCAN+rVV10 relaxation of a slab, 5 runs (72 to 180 atoms): 103 to 757 s each on 16 vCPUs (AMD EPYC).", "r²SCAN+rVV10 levels of a slab (180 atoms): 251 s on 16 vCPUs (AMD EPYC)."]}